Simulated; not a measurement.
{"formula": "BaSr2Zn2", "space_group": "C2/m", "property": "relaxed structure and formation energy", "method": {"name": "r²SCAN", "program": "dft", "known_error": "On alloys and other crystals with few anions or none in our tests, it missed measured formation enthalpies by 0.05 eV per atom and volumes by 1.5% on average. Its competing phases and elements may have used any of our builds. Put on one zero, their energies agreed within 0.13 meV per atom in nine of ten, but about one magnetic run in fifty ended in another state."}, "notes": ["The hull is built from a list of measured and predicted phases of these elements, in the same method. Most of those were relaxed by a learned potential and then loosely by DFT, which in a few left the potential's cell as it was.", "The states at the Fermi level are averaged over about 0.1 eV.", "The formation energy is relative to bcc Ba, fcc Sr (ferromagnetic in r²SCAN, unlike the real metal; the moments lower that metal by about 8 meV per Sr atom) and hcp Zn.", "r²SCAN can give a metal moments that are too large, or that the real one lacks, and can choose the wrong order."], "caution": "Some of these results are doubtful; see the notes after them.", "values": {"formation_energy_eV_per_atom": -0.098, "energy_above_hull_meV_per_atom": 67, "cohesive_energy_eV_per_atom": 1.81, "band_gap_eV": 0.0, "states_at_fermi_level_per_eV_per_atom": 0.92, "unenhanced_sommerfeld_coefficient_mJ_per_K2_per_mol_of_atoms": 2.17, "density_g_per_cm3": 3.8, "volume_Å3_per_atom": 38.7, "magnetic_order": "ferromagnetic", "kind_of_order_is_decided_in_this_method": false, "net_moment_μB_per_formula_unit": 0.22, "dimensions_of_bonding": 3, "is_polar": false, "nearest_neighbours_Å": {"Zn–Zn": 2.55, "Sr–Zn": 3.24, "Ba–Zn": 3.81}, "neighbours": {"Ba": "6 Zn (2 at 3.81 and 4 at 3.94 Å), 8 Sr (4 at 4.30 and 4 at 4.41 Å) and 2 Ba at 4.51 Å", "Sr": "4 Zn (1 at 3.24, 2 at 3.33 and 1 at 3.48 Å), 3 Sr (2 at 3.86 and 1 at 4.05 Å) and 4 Ba (2 at 4.30 and 2 at 4.41 Å)", "Zn": "2 Zn at 2.55 Å (124° apart), 4 Sr (1 at 3.24, 2 at 3.33 and 1 at 3.48 Å) and 3 Ba (1 at 3.81 and 2 at 3.94 Å)"}, "lowest_mixture_of_other_formulas": [{"formula": "SrZn", "space_group": "Pnma", "share_of_atoms": 0.606, "formation_energy_eV_per_atom": -0.201, "structure_is_from": "the Materials Project"}, {"formula": "Ba2Zn", "space_group": "I4/mmm", "share_of_atoms": 0.291, "formation_energy_eV_per_atom": -0.149, "structure_is_from": "the Materials Project"}, {"formula": "BaSr17", "space_group": "C2/m", "share_of_atoms": 0.103, "formation_energy_eV_per_atom": -0.006, "structure_is_by_analogy": true}], "energy_above_that_mixture_meV_per_atom": 67}, "structure": {"cell": {"a": 13.927, "b": 4.508, "c": 6.264, "beta": 100.26}, "sites": [["Ba", "2a", 0, 0, 0], ["Sr", "4i", 0.3525, 0, 0.4295], ["Zn", "4i", 0.2638, 0, 0.9149]], "relaxed_in": "r²SCAN", "before_relaxation": {"source": "a calculated one from the Alexandria database", "space_group": "C2/m", "cell": {"a": 13.814, "b": 4.505, "c": 6.438, "beta": 102.57}, "sites": [["Ba", "2a", 0, 0, 0], ["Sr", "4i", 0.351, 0, 0.4213], ["Zn", "4i", 0.2717, 0, 0.9092]]}}, "notes_on_the_results": {"notes": ["DFT reaches this structure both by itself and after a learned potential has taken the relaxation's first steps. No distortion of lower symmetry was looked for, except any that an order of spins or orbitals brings, so the crystal may be unstable against one.", "Another structure of this formula, one from Alexandria in space group P4/mbm, lies 35 meV per atom below the crystal. That structure has a formation energy of −0.134 eV per atom and 36.3 Å³ per atom, and is listed with 10 atoms in its primitive cell. On its own mesh of k-points, that structure's gap is zero in r²SCAN.", "The magnetic order is undecided, since no order with opposed spins was tried."]}, "run_times": {"relaxation_and_ground_state": ["The learned potential PET-MAD, first guess at the structure, which DFT may not use (5 atoms): 15 s on 4 vCPUs (AMD EPYC).", "r²SCAN single point, 8 runs (5 atoms): from 9 s (192 k-points, light settings) to 74 s (192 k-points, spin-polarised, light settings) on 4 vCPUs (Intel Xeon), summing to 5.5 min.", "r²SCAN relaxation, 8 runs (5 atoms): from 5 s (192 k-points, 2 steps) to 1.7 min (512 k-points, spin-polarised, 8 steps) on 16 vCPUs, summing to 5.2 min.", "r²SCAN single point with band energies (5 atoms, 512 k-points, bands at 314 k-points, spin-polarised): 43 s on 16 vCPUs (Intel Xeon).", "Together these used 2.0 vCPU-hours."]}}